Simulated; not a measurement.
{"formula": "BaMgCdBi2", "space_group": "P3m1", "property": "relaxed structure and formation energy", "method": {"name": "r²SCAN+rVV10", "program": "our DFT code"}, "notes": ["A learned potential took the relaxation's first steps, and DFT finished it. No distortion of lower symmetry was looked for, except any that an order of spins or orbitals brings, so the crystal may be unstable against one.", "The hull is built from a list of measured and predicted phases of these elements, in the same method. Most of those were relaxed by a learned potential and then loosely by DFT, which in a few left the potential's cell as it was.", "Without spin–orbit coupling, which lowers free atoms of Tl, Pb, Bi and Po, the cohesive energy is too high.", "A label such as Bi1 counts that element's sites, in the structure's order.", "The formation energy is relative to bcc Ba, hcp Mg, hcp Cd and rhombohedral Bi.", "Our list of phases has no other structure of this formula, so none was compared.", "Without spin–orbit coupling, the gap in r²SCAN+rVV10 of a compound of Pb, Bi or Po can be far wider than the real one, as it is in PbTe and Bi₂Te₃.", "With spin–orbit coupling a gap in r²SCAN+rVV10 is usually too narrow, so it needn't be nearer the real one than the gap without."], "caution": "Some of these results are doubtful; see the notes after them.", "structure": {"cell": {"a": 4.873, "c": 8.225}, "sites": [["Ba", "1a", 0, 0, 0], ["Mg", "1b", "1/3", "2/3", 0.3793], ["Cd", "1c", "2/3", "1/3", 0.6262], ["Bi", "1b", "1/3", "2/3", 0.7408], ["Bi", "1c", "2/3", "1/3", 0.2625]], "relaxed_in": "r²SCAN+rVV10", "before_relaxation": {"source": "a calculated one from the Open Quantum Materials Database", "space_group": "P3m1", "cell": {"a": 4.938, "c": 8.294}, "sites": [["Ba", "1a", 0, 0, 0], ["Mg", "1b", "1/3", "2/3", 0.3769], ["Cd", "1c", "2/3", "1/3", 0.6268], ["Bi", "1b", "1/3", "2/3", 0.7398], ["Bi", "1c", "2/3", "1/3", 0.2609]]}}, "values": {"formation_energy_eV_per_atom": -0.67, "energy_above_hull_meV_per_atom": 0, "cohesive_energy_eV_per_atom": 2.76, "band_gap_eV": 0.11, "gap_is_direct": true, "least_direct_gap_eV": 0.11, "density_g_per_cm3": 6.79, "volume_Å3_per_atom": 33.83, "magnetic_order": "none", "formation_energy_with_spin_orbit_eV_per_atom": -0.652, "band_gap_with_spin_orbit_eV": 0.0, "states_at_fermi_level_with_spin_orbit_per_eV_per_atom": null, "dimensions_of_bonding": 3, "is_polar": true, "nearest_neighbours_Å": {"Cd–Bi": 2.97, "Mg–Bi": 2.97, "Ba–Bi": 3.53}, "neighbours": {"Ba": "6 Bi (3 at 3.53 and 3 at 3.55 Å) [octahedron, angles 87 to 93°]", "Mg": "4 Bi at 2.97 Å and 3 Cd at 3.47 Å", "Cd": "4 Bi (3 at 2.97 and 1 at 2.99 Å) and 3 Mg at 3.47 Å", "Bi1": "3 Cd at 2.97 Å, 1 Mg at 2.97 Å and 3 Ba at 3.53 Å", "Bi2": "3 Mg at 2.97 Å, 1 Cd at 2.99 Å and 3 Ba at 3.55 Å"}, "lowest_mixture_of_other_formulas": [{"formula": "BaCd2Bi2", "space_group": "P-3m1", "share_of_atoms": 0.5, "formation_energy_eV_per_atom": -0.542, "structure_is_by_analogy": true}, {"formula": "BaMg2Bi2", "space_group": "P-3m1", "share_of_atoms": 0.5, "formation_energy_eV_per_atom": -0.792, "structure_is_from": "the Materials Project"}], "energy_above_that_mixture_meV_per_atom": -3}, "notes_on_the_results": {"notes": ["The values with spin–orbit coupling rest on a further run, with no atom moved. All the others leave it out. In our tests on six compounds, our DFT code and VASP differed by 0.01 eV per atom on average in the coupling's effect on the formation energy. Its states at the Fermi level have no value with spin–orbit coupling, since the mesh of k-points doesn't resolve so few.", "With a gap as narrow as this crystal's, r²SCAN+rVV10 can put the wrong valley lowest, as it does in Ge.", "The relaxed crystal is itself among the listed phases, one from OQMD.", "No moments survive from a start with parallel spins.", "The band gap is direct, at Γ.", "With spin–orbit coupling it has no gap, as the valence and conduction bands overlap by at least 0.04 eV."], "on_the_method": {"known_error": "On compounds with a large volume per atom in our tests, it missed measured formation enthalpies by 0.06 eV per atom and volumes by 1.7% on average. Its competing phases and elements may have used any of our builds. Put on one zero, their energies agreed within 0.13 meV per atom in nine of ten, but about one magnetic run in fifty ended in another state."}}, "run_times": {"relaxation_and_ground_state": ["The learned potential PET-MAD, first guess at the structure, which DFT may not use (5 atoms): 10 s on 4 vCPUs (Intel Xeon).", "Our DFT code, r²SCAN+rVV10 single point, 5 runs (5 atoms): from 7 s (75 k-points, spin-polarised, light settings) to 10 s (288 k-points) on 4 vCPUs (AMD EPYC), summing to 41 s.", "Our DFT code, r²SCAN+rVV10 relaxation (5 atoms, 288 k-points, 6 steps): 11 s on 16 vCPUs (AMD EPYC).", "Our DFT code, r²SCAN+rVV10 single point with band energies, 3 runs (5 atoms, 196 k-points): from 9 s (bands at 4 k-points) to 15 s (bands at 125 k-points) on 4 vCPUs (AMD EPYC), summing to 36 s.", "Our DFT code, r²SCAN+rVV10+SOC single point with band energies (5 atoms, 75 k-points, bands at 9 k-points): 15 s on 4 vCPUs (AMD EPYC).", "Our DFT code, r²SCAN+rVV10+SOC single point with density of states (5 atoms, 144 k-points, 1,152-point k-mesh for the density of states): 20 s on 16 vCPUs (AMD EPYC).", "Together these used 15 vCPU-minutes."]}}